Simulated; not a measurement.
{"formula": "Mg2SnSiP4", "space_group": "I-4", "property": "core-level binding energy in X-ray photoemission", "of": {"line": "Mg 2p3/2"}, "method": {"name": "HSE06 without the valence electrons' spin–orbit coupling, with a core electron taken out of one atom in a supercell of 64 atoms, and the valence electrons relaxed (ΔSCF)", "program": "dft", "known_error": "In our tests without moments, this calculation in HSE06 missed 25 measured lines of B to Ti by 0.45 eV on average, mostly on the low side."}, "notes": ["The hole leaves the supercell charged. The DFT code adds 0.23 eV for its periodic images, with the electrons' permittivity of 7.8 to 8.3 that it gives in r²SCAN.", "Counted from the valence band's top, an energy tells as much of that top as of the atom's charge, and a spectrum that is counted from the Fermi level would lie higher.", "The sites of Mg are numbered as the structure lists them, and a value without a site is the mean over its atoms.", "The energies are the calculation's own, with no measured line to set their scale. In the supercell, the DFT code's search for a lower state of the electrons was off. Satellites, vibrations and surfaces are left out.", "The remaining notes are on the crystal's structure and ground state.", "The gap in r²SCAN is typically 20 to 30% too narrow, by our tests."], "values": {"binding_energy_from_the_valence_band_top_eV": 48.78, "binding_energy_from_the_valence_band_top_by_site_eV": {"Mg1": 48.65, "Mg2": 48.9}, "counted_from": "the valence band's top"}, "structure": {"cell": {"a": 5.8, "c": 10.888}, "sites": [["Mg", "2a", 0, 0, 0], ["Mg", "2c", 0, 0.5, 0.25], ["Sn", "2b", 0, 0, 0.5], ["Si", "2d", 0, 0.5, 0.75], ["P", "8g", 0.2287, 0.273, 0.8661]], "relaxed_in": "r²SCAN", "starting_structure": "a calculated one from the Open Quantum Materials Database"}, "ground_state": {"method": "r²SCAN", "program": "dft", "energy_above_hull_meV_per_atom": 4, "magnetic_order": "none"}, "notes_on_the_results": {"notes": ["The same calculation in plain r²SCAN gives a mean of 50.40 eV. Part of that difference is the core's own, and alike in all of the element's crystals."]}, "run_times": {"this_property": ["HSE06 single point (8 atoms, 72 k-points): 18 s on 16 vCPUs (AMD EPYC).", "r²SCAN DFPT permittivity and Born charges with their ground state (8 atoms, 5×5×5 k-mesh, further k-points of its own for the field's response): 14 s on 16 vCPUs (AMD EPYC).", "pydefect, image-charge correction: 2 s on 4 vCPUs (AMD EPYC).", "HSE06 ΔSCF core-level binding energy from a ground state and a spin-polarised core-hole run, 2 runs (64 atoms, 9 k-points): 22 to 42 min each on 32 vCPUs.", "r²SCAN single point (8 atoms, 72 k-points): 7 s on 4 vCPUs (AMD EPYC).", "r²SCAN ΔSCF core-level binding energy from a ground state and a spin-polarised core-hole run, 2 runs (64 atoms, 9 k-points): 64 to 68 s each on 16 vCPUs (AMD EPYC).", "Together these used 35 vCPU-hours."]}}